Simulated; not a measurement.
{"fragment": "F", "formula": "F", "face": "CoSi(100)", "about": "Part of a network of reactions for the thermal atomic layer deposition of CoSi on itself. The slab was cut from the crystal at rev-vdW-DF2's lattice (a = 4.419 Å), and is 7.5 Å thick, with its lowest 50% of atoms held and Co and Si outermost. In rev-vdW-DF2 it had the lowest surface energy, by only 1 to 3%, of 29 endings of 6 low-index faces that aren't polar, each in its smallest cell, at chemical potentials midway between those of the film's equilibria with its two neighbouring solids. In rev-vdW-DF2's tests of this slab with Cl, CO and an adatom, a finer k-mesh than the energies' moved an energy of adsorption by up to 0.008 eV (0.5%), a wider cell (where the site was the same) by 0.005 eV (0.3%), and more held layers by 0.01 eV (0.7%), where the percentages are of those energies' mean size. The clean slab has no moment in rev-vdW-DF2, but r²SCAN+rVV10 has a magnetic state that is 20 meV an atom lower, which isn't used.", "method": "Plane-wave PAW DFT. rev-vdW-DF2 made the structures and vibrations, from starts that learned potentials proposed, and r²SCAN+rVV10, optB88-vdW and RPBE are single points on those structures. optB88-vdW is close kin to rev-vdW-DF2, so their agreement shows little, and RPBE has no dispersion, so it binds large fragments too weakly. A star marks what is adsorbed. Each fragment is alone in its cell on a clean face, where a film that grows is crowded and rough. Energies are electronic, with no zero-point energy unless they say so. The slab is Co48Si48, with its lowest 48 atoms held, in a cell of 1.17 nm² by 22.5 Å, with a dipole correction. Its k-mesh is 2×2 shifted for structures and 3×3 for energies, which are extrapolated from a Gaussian smearing of 0.2 eV. Each energy had a search for lower electronic states. rev-vdW-DF2's also tested for a magnet, and the other methods have spin only where it found one. Free molecules and solids were relaxed in rev-vdW-DF2 too, in cells and meshes of their own, and each method has one cutoff for them and the slab. Atoms count as bonded within 1.22 times the sum of their covalent radii plus 0.1 Å, and hollows of different stacking aren't told apart. Wavenumbers are with the slab held still, so by the reduced mass the stretch of a bond to one of its atoms is too low, by up to about half where that atom is much the lighter.", "search": "The learned potential PET-MAD relaxed 32 starts, which were made by docking it at random sites. Another learned potential relaxed 48 more starts. DFT relaxed 3 of the proposed structures.", "known_errors": ["Against 9 binding energies of H, O and small molecules on Ru, Rh and Ir, derived from measurements, the mean absolute error was 0.33 eV (29% of the mean size) in rev-vdW-DF2, 0.49 (43%) in r²SCAN+rVV10, 0.33 (29%) in optB88-vdW and 0.29 (25%) in RPBE. In rev-vdW-DF2, all of them were too strong. RPBE's error is mostly that of NH₃ and two alkanes, which it binds too weakly or not at all. In rev-vdW-DF2, 7 differences between them of over 0.2 eV (0.61 on average) were 25% off, and 100% had the right sign. So rev-vdW-DF2 missed our pass mark (0.2 eV and 25%, with differences under 50% off and 85% right in sign). Trends between faces are barely tested. No measured case had a halogen, a precursor or a large ligand, or was on Mo or a compound.", "A random 75 early fragments were searched again, about three times as hard and from another seed. In rev-vdW-DF2 that found a state over 0.1 eV lower (3% of a mean formation energy) in 6 of them, by at most 0.8 eV. The larger ones among them had had about 50 to 65 starts on PET-MAD, where later ones have 112."], "adsorption_energy_eV": {"reaction": "F(g) → F*", "unpaired_electrons_in_the_gas": 1, "rev-vdW-DF2": -5.02, "r²SCAN+rVV10": -4.94, "optB88-vdW": -5.02, "RPBE": -4.6, "range": "0.42 eV, 9% of their mean size (0.08 eV without RPBE)", "signs": "agree"}, "formation_energy_eV": {"reaction": "HF(g) → F* + 0.5 H2(g)", "rev-vdW-DF2": -1.13, "r²SCAN+rVV10": -1.27, "optB88-vdW": -1.22, "RPBE": -0.92, "range": "0.35 eV, 31% of their mean size (0.14 eV without RPBE)", "signs": "agree"}, "desorption": {"about": "Whole, by detailed balance with an ideal gas, assuming that every collision sticks with no barrier, on 15 sites a nm². It may react sooner. The adsorbate's atoms vibrate harmonically on a rigid slab, with imaginary modes and those under 50 cm⁻¹ raised to that, which understates the entropy of what is loosely bound.", "°C": [200, 300, 400], "rev-vdW-DF2_zero_point_change_on_adsorbing_eV": 0.05, "free_energy_of_adsorption_at_10_Pa_eV": {"rev-vdW-DF2": [-4.01, -3.81, -3.6], "r²SCAN+rVV10": [-3.93, -3.72, -3.52], "optB88-vdW": [-4.01, -3.8, -3.59], "RPBE": [-3.59, -3.38, -3.18]}, "log10_rate_constant_per_s": {"rev-vdW-DF2": [-38.5, -29.3, -22.8], "r²SCAN+rVV10": [-37.6, -28.5, -22.1], "optB88-vdW": [-38.4, -29.2, -22.7], "RPBE": [-34.0, -25.5, -19.6], "range": [4.5, 3.8, 3.2], "range_without_RPBE": [0.9, 0.8, 0.7]}}, "in_rev-vdW-DF2": {"bonded": "F to 1 Si", "bonds_to_the_slab_Å": {"F1–Si(s)": [1.64]}, "bader_charge_e": -0.86, "work_function_eV": {"clean": 4.79, "with_it": 5.03}, "largest_move_of_a_slab_atom_Å": 0.16, "wavenumbers_cm-1": "116 128 582", "poses_and_their_eV_above_it_on_the_structures_mesh": [["F to 1 Si", 0.0], ["F to 1 Si", 0.55]], "structure_Å": "F1 0.00 0.00 1.75; Si(s) 0.38 0.05 0.15"}, "run_times": ["a search for a fragment's poses with the learned potential PET-MAD (97 atoms): 120 s on 16 vCPUs (Intel Xeon).", "relaxations with a learned potential, and not DFT (97 atoms): 4 s on one shared H100.", "rev-vdW-DF2 relaxation of a slab, 4 runs (96 to 97 atoms): 26 to 170 s each on 16 vCPUs (AMD EPYC, Intel Xeon).", "rev-vdW-DF2 single point on a slab, with a search for lower electronic states, 3 runs (96 to 97 atoms): 20 to 482 s each on 16 vCPUs (AMD EPYC).", "r²SCAN+rVV10 single point on a slab, with a search for lower electronic states, 2 runs (96 to 97 atoms): 140 to 151 s each on 16 vCPUs (AMD EPYC).", "optB88-vdW single point on a slab, with a search for lower electronic states, 2 runs (96 to 97 atoms): 38 to 55 s each on 16 vCPUs (AMD EPYC).", "RPBE single point on a slab, with a search for lower electronic states, 2 runs (96 to 97 atoms): 33 to 40 s each on 16 vCPUs (AMD EPYC).", "rev-vdW-DF2 force constants of an adsorbate by finite differences in the DFT code (97 atoms): 90 s on 16 vCPUs (AMD EPYC)."]}